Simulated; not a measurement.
{"formula": "Ni(VO)2(PO4)2·4H2O", "space_group": "I4/m", "property": "magnetic ground state among collinear orders", "method": {"name": "r²SCAN+U (U = 2.4 eV on Ni and 1 eV on V)", "program": "dft", "known_error": "On oxides and halides with a U in our tests, it told rightly whether a magnet has a net moment or is an antiferromagnet in 158 of 184, missed measured ordered moments by 0.3 μB on average, and gave an order to 10 of 11 that really have none. Its competing phases and elements may have used one too. Put on one zero, their energies agreed within 0.13 meV per atom in nine of ten, but about one magnetic run in fifty ended in another state."}, "notes": ["The moments are spins alone, and a site's is that within a sphere whose radius is about 0.4 of its atom's shortest bond.", "A label such as O1 counts that element's sites, in the structure's order.", "In our tests on oxides, the gap in r²SCAN with a U missed measured ones by 0.5 eV on average, and was about as often too wide as too narrow."], "caution": "Some of these results are doubtful; see the notes after them.", "values": {"magnetic_order": "ferromagnetic", "kind_of_order_is_decided_in_this_method": false, "net_moment_μB_per_formula_unit": 4.0, "magnetisation_T": 0.18, "site_moments_μB": {"Ni": 1.72, "V": 0.73, "O1": -0.09}, "list_of_orders": [{"order": "spins opposed in none of the Ni–V pairs at 3.66 Å, half of the V–V pairs at 4.47 Å and none at 5.96 Å", "energy_meV_per_magnetic_atom": -0.2}, {"order": "spins opposed in none of the Ni–V pairs at 3.66 Å, half of the V–V pairs at 4.47 Å and all at 5.96 Å", "energy_meV_per_magnetic_atom": -0.1}, {"order": "parallel spins", "energy_meV_per_magnetic_atom": 0}, {"order": "spins opposed in all of the Ni–V pairs at 3.66 Å, half of the V–V pairs at 4.47 Å and none at 5.96 Å", "energy_meV_per_magnetic_atom": 11.5}, {"order": "Ni opposed to V (spins opposed in all of the Ni–V pairs at 3.66 Å, none of the V–V pairs at 4.47 Å and none at 5.96 Å)", "energy_meV_per_magnetic_atom": 11.7}]}, "structure": {"cell": {"a": 6.242, "c": 13.286}, "sites": [["Ni", "2a", 0, 0, 0], ["V", "4e", 0, 0, 0.2758], ["H", "16i", 0.1505, 0.3177, 0.4405], ["P", "4d", 0, 0.5, 0.25], ["O", "4e", 0, 0, 0.1551], ["O", "8h", 0.2005, 0.7407, 0], ["O", "16i", 0.0257, 0.3026, 0.3184]], "relaxed_in": "r²SCAN+U (U = 2.4 eV on Ni and 1 eV on V)", "starting_structure": "a calculated one from the Materials Project"}, "ground_state": {"method": "r²SCAN+U", "program": "dft", "energy_above_hull_meV_per_atom": 0}, "notes_on_the_results": {"notes": ["By their coarse meshes of k-points, the list's energies can be several meV off.", "The magnetic order is undecided, since the lowest states are too close to rank with confidence. One of them has opposed spins and no net moment, and the values are for another. The pairs that O bridges at over 140° are Ni–O–V at 3.66 Å (180°).", "No state is clearly lower than this one, of those found from 11 collinear starts. The list's distances and energies, per Ni or V atom, are from rougher runs with fewer k-points, on the structure relaxed from parallel spins. With the full k-points, and relaxed only where that promised a gain, the best other state lies 0.2 meV per Ni or V atom lower. That is so slight that parallel spins are shown by convention. The gap depends on the order: in r²SCAN+U and on the same k-points, another state, with opposed spins and no net moment, has a gap that is 0.20 eV wider. The list leaves out further states, from +0.3 up.", "The electrons with a U may settle in several states, and this is the lowest that a search found in this cell."]}}